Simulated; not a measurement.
{"material": "amorphous SiO₂/largely crystalline HfO₂ with an oxide layer of 75% B and 25% Nb", "family": "dipole layers between amorphous silica and largely crystalline hafnia", "design": {"dopant": "Nb", "codopant": "B", "share": 75}, "added_cations_1e14_per_cm2": {"B": 5.44, "Nb": 1.81}, "method": "Learned potentials made this structure. NEP89 quenched the two films, and PET-MAD relaxed them, and then, with every mass set to 25 u, melted the middle of the stack at 5000 K, held it at 3200 K for 4.5 ps, cooled it to 1400 K in 9 ps and then to 100 K, and relaxed it. r²SCAN at 500 eV (PAW, Γ point, dipole correction) then relaxed it for up to 12 steps, towards 0.12 eV/Å. Atoms tagged 0 stayed where the potentials put them, and those tagged 2 moved as one body. The undoped stacks' and crystalline oxides' values were calculated beforehand in the DFT code, with the same PAW files. A threshold shift is the vacuum step of a blank, which is the same stack with a layer of HfO₂, less this stack's.", "check_against_measurements": "This method missed its check: for six elements, differences between mean shifts were 0.32 V off, where 0.25 was allowed and predicting no change gives 0.44. That supports a large change's direction, and not its size. The other quantities are unchecked. No measured shift was compared for B. No measured shift was compared for Nb.", "limits": "There is no silicon channel, gate metal or fixed charge, and the layer was put at the interface by hand. The potentials have no explicit long-range electrostatics. PET-MAD's energies favour large dipoles more than r²SCAN's do, so it probably exaggerates differences between layers. The slab's free faces can set its gap. The melt's height is fixed by an assumed volume for each oxide, which the added thickness mostly repeats.", "note": "This is one small glass. Its step scatters from glass to glass by 0.6 to 1.2 V, depending on the layer, so only the mean of many is a prediction. A state's shares are as the DFT code divides it among the atoms, and another division would give other shares.", "zero_of_the_shifts": "The blank only adds HfO₂ to HfO₂, which should shift nothing, yet its vacuum step lies 0.26 ± 0.05 V from that of the stack with no layer, for an unknown cause. So the zero of these shifts is unsure by about that much, and those from the blank were mostly more negative than the measured ones. This layer's mean shift is negative from the blank and positive from the stack with no layer, so the calculation doesn't show which way it moves a threshold.", "threshold_shift_of_all_cells_V": {"mean": -0.099, "standard_error": 0.079, "cells": 126, "mean_from_the_stack_with_no_layer": 0.168}, "r2SCAN": {"vacuum_step_hafnia_less_silica_eV": -1.792, "slab_gap_eV": 3.348, "highest_filled_state_shares": {"O": 0.95, "Si": 0.01, "Hf": 0.02, "Nb": 0.0, "B": 0.02}, "lowest_empty_state_shares": {"O": 0.3, "Si": 0.0, "Hf": 0.07, "Nb": 0.63, "B": 0.0}, "threshold_shift_V": -0.211, "largest_force_left_eV_per_angstrom": 0.399, "dopants": {"B": {"effective_coordination_number": 2.98, "oxygen_bond_angstrom": 1.37, "share_of_its_oxygens_on_Si": 0.47, "share_of_its_oxygens_on_Hf": 0.27}, "Nb": {"effective_coordination_number": 4.81, "oxygen_bond_angstrom": 1.925, "share_of_its_oxygens_on_Si": 0.2, "share_of_its_oxygens_on_Hf": 0.7}}, "Si_O_Si_bridges": 41, "oxygens_on_one_Si": 14, "O_O_bonds": 0}, "structure_from_the_learned_potentials": {"cell_angstrom": [10.5, 10.5, 30.0], "elements": "O O Si O Si Si Si O O O O Si O O O O O O O Si O Si O Si O Si Si O O Si O Si O O O O O Si O O Si O Si Si O O Si O O O O Si Si O O O Si O Si O O O O O O O O Si O Si Si O Hf O O Hf O Hf O O Hf O Hf O O O O O Hf Hf O O Hf O O O O Hf O O Hf O O O O O O O Hf Hf O O O O Hf O Hf O Hf Hf O O Hf Hf Hf O O Hf O O Hf O Hf O O O O Hf O Hf O O O O Nb B O B B B O O O O B O O O O Nb O O O B O O", "tags": "0111000110110110100101010110110110111100010001011111101100011000100111012211111112222121122112112121121111221221212222211222112122222111221121211111111111111111111111", "positions_angstrom": [[1.367, 3.552, 9.442], [9.228, 5.099, 12.017], [6.968, 4.716, 9.931], [4.702, 3.222, 12.551], [2.68, 0.043, 7.646], [1.785, 3.06, 7.945], [7.221, 2.867, 6.33], [4.213, 0.652, 11.992], [9.772, 2.435, 12.145], [1.906, 1.447, 7.878], [6.208, 9.395, 11.825], [4.634, 9.596, 12.172], [5.672, 4.278, 9.033], [4.307, 9.174, 13.703], [6.467, 1.631, 14.421], [3.459, 10.0, 8.992], [3.037, 1.737, 14.117], [0.466, 3.497, 7.02], [2.461, 7.602, 8.972], [1.919, 0.909, 14.983], [6.526, 1.433, 5.929], [2.952, 8.716, 14.492], [8.234, 2.994, 7.682], [7.535, 9.721, 10.97], [9.153, 5.465, 6.952], [4.691, 4.7, 11.81], [8.607, 3.594, 11.966], [6.089, 9.77, 7.163], [8.133, 0.639, 11.437], [6.269, 8.529, 16.477], [8.081, 5.749, 9.271], [10.321, 8.825, 11.195], [9.051, 0.397, 13.85], [5.876, 3.805, 6.543], [0.522, 1.756, 14.969], [8.701, 8.605, 11.156], [6.11, 5.253, 11.24], [2.106, 3.895, 10.843], [10.291, 7.312, 8.266], [7.688, 7.738, 7.741], [4.943, 3.433, 7.854], [7.533, 3.34, 13.13], [8.811, 6.591, 8.073], [9.366, 3.856, 6.8], [3.839, 0.305, 6.499], [3.821, 8.611, 11.14], [5.399, 0.698, 6.895], [3.58, 4.548, 10.623], [2.336, 2.521, 11.689], [4.156, 5.814, 12.834], [7.53, 7.968, 17.337], [0.128, 5.837, 12.402], [10.212, 2.619, 16.111], [5.242, 8.067, 8.953], [7.857, 3.495, 10.532], [1.278, 5.0, 11.653], [3.756, 8.474, 9.524], [8.5, 3.417, 5.411], [6.584, 8.789, 8.33], [5.356, 9.608, 17.275], [0.28, 7.404, 11.886], [1.533, 9.385, 7.35], [3.312, 3.668, 7.643], [7.314, 9.8, 9.379], [5.517, 7.221, 15.876], [0.505, 9.265, 9.743], [5.182, 1.82, 8.086], [9.467, 0.853, 12.334], [7.095, 2.138, 18.302], [3.581, 2.014, 12.613], [1.046, 8.33, 8.529], [0.094, 10.241, 11.982], [8.489, 9.793, 23.055], [4.991, 0.728, 24.582], [6.832, 4.557, 18.997], [1.512, 0.651, 18.367], [1.403, 9.599, 21.007], [4.924, 5.428, 19.136], [1.225, 1.985, 20.059], [4.872, 9.354, 20.764], [8.526, 0.57, 18.721], [10.236, 5.661, 22.774], [1.485, 4.542, 23.059], [3.239, 0.405, 22.77], [3.237, 5.652, 22.764], [3.542, 6.556, 19.993], [10.239, 0.41, 22.762], [3.196, 4.221, 18.911], [1.684, 5.622, 19.198], [6.739, 7.128, 24.156], [1.487, 0.727, 24.583], [2.993, 9.537, 18.866], [4.806, 0.078, 18.955], [1.484, 3.169, 24.533], [5.275, 5.189, 17.1], [2.367, 6.698, 17.6], [4.984, 3.17, 24.537], [7.065, 3.727, 16.913], [3.237, 3.126, 22.577], [10.297, 10.034, 18.949], [6.89, 3.0, 20.32], [8.486, 5.981, 24.589], [10.493, 1.924, 17.584], [1.559, 4.322, 20.972], [10.392, 6.56, 16.045], [3.349, 1.518, 18.799], [10.238, 8.384, 22.576], [6.738, 8.382, 22.572], [6.886, 8.526, 20.511], [10.239, 7.131, 24.161], [4.988, 5.979, 24.578], [6.131, 7.058, 19.341], [10.239, 3.134, 22.575], [8.551, 4.236, 20.997], [3.239, 7.126, 24.152], [3.238, 8.378, 22.568], [10.24, 1.877, 24.157], [6.74, 0.409, 22.765], [6.739, 1.875, 24.16], [3.305, 2.828, 20.363], [6.85, 10.123, 19.276], [8.489, 0.727, 24.583], [1.488, 9.792, 23.054], [3.238, 1.875, 24.161], [10.186, 8.508, 20.335], [5.022, 4.244, 20.842], [8.488, 8.422, 24.529], [2.949, 8.379, 20.5], [4.987, 8.42, 24.526], [8.49, 3.169, 24.531], [4.988, 4.537, 23.058], [6.739, 5.657, 22.767], [8.488, 4.544, 23.061], [1.858, 9.904, 14.306], [8.837, 1.954, 20.186], [1.2, 7.15, 20.391], [1.49, 8.421, 24.527], [4.99, 9.791, 23.054], [5.211, 1.751, 20.352], [8.037, 6.425, 18.44], [1.49, 5.98, 24.584], [8.577, 2.526, 15.871], [6.733, 3.13, 22.58], [10.447, 4.502, 19.054], [10.275, 3.307, 20.453], [2.23, 7.858, 16.886], [0.26, 5.571, 13.988], [0.079, 7.404, 17.086], [6.732, 2.996, 14.172], [3.566, 6.232, 13.97], [8.502, 7.253, 20.302], [2.622, 7.24, 13.884], [3.171, 8.413, 16.077], [3.912, 5.651, 15.173], [0.094, 5.41, 15.334], [8.493, 0.09, 16.804], [6.845, 9.337, 15.151], [2.259, 0.717, 16.54], [8.57, 9.682, 20.977], [7.765, 0.465, 15.153], [0.192, 4.18, 15.944], [10.008, 7.228, 18.319], [6.292, 3.871, 15.085], [4.9, 6.015, 16.034], [0.972, 8.454, 16.917], [8.328, 5.131, 16.987]]}, "structure_after_r2SCAN": {"cell_angstrom": [10.5, 10.5, 30.0], "elements": "O O Si O Si Si Si O O O O Si O O O O O O O Si O Si O Si O Si Si O O Si O Si O O O O O Si O O Si O Si Si O O Si O O O O Si Si O O O Si O Si O O O O O O O O Si O Si Si O Hf O O Hf O Hf O O Hf O Hf O O O O O Hf Hf O O Hf O O O O Hf O O Hf O O O O O O O Hf Hf O O O O Hf O Hf O Hf Hf O O Hf Hf Hf O O Hf O O Hf O Hf O O O O Hf O Hf O O O O Nb B O B B B O O O O B O O O O Nb O O O B O O", "tags": "0111000110110110100101010110110110111100010001011111101100011000100111012211111112222121122112112121121111221221212222211222112122222111221121211111111111111111111111", "positions_angstrom": [[1.367, 3.552, 9.442], [9.233, 5.244, 12.071], [6.923, 4.798, 9.943], [4.845, 3.386, 12.407], [2.68, 0.043, 7.646], [1.785, 3.06, 7.945], [7.221, 2.867, 6.33], [4.337, 0.804, 11.839], [9.885, 2.586, 11.901], [1.906, 1.447, 7.878], [6.278, 9.461, 11.759], [4.723, 9.743, 12.064], [5.672, 4.278, 9.033], [4.539, 9.44, 13.632], [6.84, 2.275, 15.124], [3.459, 10.0, 8.992], [3.399, 1.94, 14.077], [0.466, 3.497, 7.02], [2.461, 7.602, 8.972], [2.343, 1.224, 15.087], [6.526, 1.433, 5.929], [3.316, 9.04, 14.601], [8.234, 2.994, 7.682], [7.617, 9.78, 10.953], [9.153, 5.465, 6.952], [4.678, 4.894, 11.786], [8.684, 3.719, 11.941], [6.089, 9.77, 7.163], [8.23, 0.687, 11.442], [6.912, 9.036, 16.588], [8.081, 5.749, 9.271], [10.374, 8.89, 11.217], [9.344, 0.913, 13.841], [5.876, 3.805, 6.543], [0.975, 2.106, 15.11], [8.764, 8.658, 11.173], [6.067, 5.483, 11.174], [2.114, 3.982, 10.826], [10.291, 7.312, 8.266], [7.688, 7.738, 7.741], [4.943, 3.433, 7.854], [7.738, 3.29, 13.174], [8.811, 6.591, 8.073], [9.366, 3.856, 6.8], [3.839, 0.305, 6.499], [3.856, 8.698, 11.137], [5.399, 0.698, 6.895], [3.54, 4.747, 10.62], [2.437, 2.641, 11.693], [4.133, 5.9, 12.913], [8.223, 8.45, 17.364], [0.168, 5.938, 12.425], [10.796, 3.078, 16.233], [5.242, 8.067, 8.953], [7.786, 3.6, 10.605], [1.227, 5.046, 11.619], [3.756, 8.474, 9.524], [8.5, 3.417, 5.411], [6.584, 8.789, 8.33], [6.05, 10.083, 17.483], [0.363, 7.497, 11.923], [1.533, 9.385, 7.35], [3.312, 3.668, 7.643], [7.314, 9.8, 9.379], [6.147, 7.752, 15.968], [0.505, 9.265, 9.743], [5.182, 1.82, 8.086], [9.599, 1.022, 12.238], [7.809, 2.773, 18.423], [3.762, 2.166, 12.516], [1.046, 8.33, 8.529], [0.16, 10.318, 11.976], [9.26, 10.506, 23.177], [5.762, 1.442, 24.704], [7.538, 5.202, 19.066], [2.282, 1.255, 18.52], [2.194, 10.316, 21.135], [5.609, 6.108, 19.233], [2.004, 2.63, 20.203], [5.638, 10.035, 20.857], [9.314, 1.267, 18.754], [11.007, 6.374, 22.895], [2.256, 5.255, 23.181], [4.01, 1.118, 22.892], [4.008, 6.366, 22.886], [4.26, 7.209, 20.168], [11.01, 1.124, 22.884], [3.892, 4.874, 19.057], [2.338, 6.285, 19.319], [7.51, 7.842, 24.277], [2.258, 1.44, 24.705], [3.723, 10.198, 18.983], [5.581, 0.73, 19.067], [2.255, 3.882, 24.655], [5.926, 5.736, 17.186], [3.256, 7.247, 17.755], [5.755, 3.884, 24.659], [7.688, 4.325, 16.959], [4.008, 3.84, 22.699], [11.049, 10.634, 19.056], [7.634, 3.683, 20.418], [9.257, 6.694, 24.711], [11.056, 2.431, 17.737], [2.262, 5.037, 21.1], [11.15, 6.991, 15.902], [4.11, 2.17, 18.869], [11.008, 9.097, 22.698], [7.509, 9.095, 22.694], [7.658, 9.195, 20.598], [11.01, 7.844, 24.283], [5.759, 6.693, 24.7], [6.886, 7.682, 19.498], [11.01, 3.848, 22.697], [9.318, 4.939, 21.094], [4.01, 7.839, 24.274], [4.009, 9.092, 22.69], [11.01, 2.59, 24.279], [7.511, 1.123, 22.887], [7.51, 2.588, 24.282], [4.061, 3.49, 20.463], [7.645, 10.778, 19.367], [9.26, 1.441, 24.705], [2.259, 10.506, 23.176], [4.009, 2.589, 24.283], [10.95, 9.252, 20.546], [5.778, 4.934, 20.943], [9.258, 9.136, 24.65], [3.715, 9.045, 20.62], [5.758, 9.134, 24.648], [9.261, 3.882, 24.652], [5.758, 5.251, 23.18], [7.51, 6.37, 22.889], [9.259, 5.258, 23.182], [2.171, 10.196, 14.502], [9.563, 2.609, 20.317], [1.924, 7.871, 20.461], [2.261, 9.134, 24.649], [5.76, 10.505, 23.176], [5.954, 2.435, 20.467], [8.773, 6.97, 18.517], [2.261, 6.693, 24.706], [9.177, 3.062, 15.982], [7.504, 3.844, 22.702], [11.229, 4.984, 19.124], [11.02, 3.923, 20.591], [2.968, 8.344, 16.998], [0.358, 5.702, 14.004], [0.818, 7.708, 17.041], [7.167, 3.466, 14.403], [3.92, 6.529, 14.095], [9.313, 8.002, 20.272], [2.948, 7.516, 14.14], [3.837, 8.935, 16.132], [4.602, 6.128, 15.217], [0.584, 5.748, 15.347], [9.131, 0.582, 16.895], [7.367, 9.918, 15.268], [2.808, 1.188, 16.629], [9.319, 10.371, 21.135], [8.282, 1.046, 15.333], [0.866, 4.596, 16.058], [10.835, 7.397, 18.28], [7.028, 4.614, 15.065], [5.546, 6.541, 16.098], [1.662, 8.803, 16.964], [8.998, 5.676, 17.026]]}, "run_times": ["melt and quench of 2 cells with the learned potential PET-MAD, 64 runs (166 atoms): 2,622 to 7,358 s each on 4 vCPUs (AMD EPYC, Intel Xeon).", "r²SCAN relaxation, 128 runs (166 atoms): 108 to 1,376 s each on 16 vCPUs (AMD EPYC, Intel Xeon).", "HSE06 single point, 4 runs (166 atoms): 600 to 848 s each on 16 vCPUs (AMD EPYC, Intel Xeon)."]}